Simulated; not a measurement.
{"title": "Selective deposition: binding and first reactions of Si₃H₈ [trisilane] on amorphous Si₃N₄ with 4.3 NH₂ and 4.3 NH per nm²", "notation": "A star marks what is bound to the surface. SiH₃ is silyl.", "series": [{"series": "Selective deposition: Si₃H₈ [trisilane] on each surface", "what_changes": "the surface"}, {"series": "Selective deposition: each precursor on amorphous Si₃N₄ with 4.3 NH₂ and 4.3 NH per nm²", "what_changes": "the precursor"}], "method": {"slab": "The slab was cut from a glass that learned NEP potentials quenched from the melt, and that r²SCAN+rVV10 relaxed to zero stress. Its lower part is held, and the cut bonds there are capped with H. The learned PET-MAD-S 1.6 annealed both the glass and the slab's top, and r²SCAN+rVV10 then chose among several forms. For this record DFT relaxed all but the 39 held atoms of the slab's 105 (Si₃₁N₄₆H₂₈), in a periodic cell of 10.73 by 10.87 Å at 87° (1.16 nm²) that is 30 Å high.", "dft": "Plane-wave PAW DFT, with a cutoff of 510 eV (around which the plane waves fade out), the Γ point alone, Gaussian smearing of 0.01 eV and a dipole correction. Each gas is one molecule in a box, at the same cutoff. Structures were converged on r²SCAN+rVV10's own forces, to 0.03 eV/Å unless a doubt says otherwise, by our optimiser, in which a learned potential only chooses the next point. Each energy is then a single point with a search for lower electronic states, magnetic ones included. The values in HSE06-D3(BJ), optB88-vdW, rev-vdW-DF2 and ωB97M-V are such single points on r²SCAN+rVV10's structures, and not those methods' own minima or saddles.", "search_for_poses": "Poses of the whole molecule were proposed by the learned potential PET-MAD-S 1.6.0 and another learned potential, from 240 starts and by brief heating. DFT relaxed 6 of the lowest. The bound state is the lowest that stayed whole, of those and of the reactions' own starts, and a lower one may exist.", "search_for_reactions": "The sorts of reaction were chosen by rule, from the molecule's groups and the face's sites. Each was searched with the potential PET-MAD (PET-MAD-S 1.6, learned from r²SCAN without spin), with D3(BJ) added, from many docked starts at a few sites of each kind and from the lowest poses, by climbing from half-made bonds and by driving them. A second search with a learned potential proposed further paths. DFT followed the likeliest paths of the likeliest sorts, going by their tops and by how firmly their products are held. A product is its own path's, and a lower one may lie at another site. A saddle has a negative curvature in DFT, and was followed down on both sides. No barrier was searched for between the gas, the bound state and a path's own start. A lower path, or another reaction altogether, may exist.", "warnings": "The optimiser's points go through the program's interface for dynamics, which can warn of a trajectory's energy whenever the search jumps to an unrelated structure. A real change of electronic state at a given structure shows against its single point, and is then listed as a doubt.", "states": "All of these are r²SCAN+rVV10's, unless a key names another method. An atom's number is its place in the cell, and a bonded neighbour is any atom within about 1.3 times the sum of the covalent radii, which at a saddle can be a mere contact. Energies count from the surface before the step, with any arriving gas far away. An imaginary wavenumber is from DFT's curvature along a direction that the optimiser's model gave, so its size is a lower limit. Bader's charges are left out where their basins were doubtful, and on a slab with covalent bonds between like atoms, where their signs can mislead. Löwdin's are on another scale, and are too positive by the electrons that their orbitals miss, as their mean shows. A slab's gap and edges are those of the whole thin slab at its k-points, surface states and underside included, so they aren't the material's own. Where a molecule has no bound empty level, its LUMO is a state of its box. The dipole is the whole cell's, and is positive where its positive end is on top. Lists of vibrations hold the other atoms still, and so can give a smaller imaginary one. Positions are those of the molecule and the atoms that hold it, with the vacuum along +z."}, "known_errors": ["This method's transition states missed our check against measurements: r²SCAN+rVV10 put 18 of 19, mostly of small molecules on silicon and metals, lower against the gas than experiments do, and was off by 0.38 eV on average (76% of their mean size, or 3.7 decades in a rate at 250 °C), and rev-vdW-DF2 by 0.30 eV (59%). A second check judged r²SCAN+rVV10's mean errors by pass marks that we fixed beforehand. Its measurements are mostly of small molecules, and its desorptions mostly of weakly bound ones, near 200 K. The 55 free-energy barriers to desorption from metals were 22% off, mostly too high, which passes, but is no better than guessing one value for all (rev-vdW-DF2 was 30% off, mostly too low, and misses). Without Au and Ag r²SCAN+rVV10's error is 32%, which would miss. The 31 on bare oxides and graphite were 18% off, which passes (rev-vdW-DF2 was 29% off, and misses). The 20 prefactors of desorption were 1.5 decades off, mostly too high, which only just passes, but is no better than guessing one value for all. The 16 free-energy barriers to a first reaction on metals were 26% off, mostly too low, which misses (rev-vdW-DF2 was 26% off, mostly too low, and misses). The 14 free-energy barriers to a layer's decomposition on metals were 51% off, mostly too high, which misses, and is no better than guessing one value for all (rev-vdW-DF2 was 50% off, and misses). The worst was four times too high, in a perfect layer that left its fragments no free site, and 3 more layers gave no value. The 10 chances that a precursor reacts at a collision were 4.2 decades off, too high in 8, which misses, and is no better than guessing one value for all (rev-vdW-DF2 was 4.0 decades off, too high in 8, and misses). About half of those references are our estimates from the dose that saturates a face, whereas the calculation is for its best site. The 12 chances that H₂ or CH₄ reacts at a collision with a metal were 1.6 decades off, too high in 12, which passes (rev-vdW-DF2 was 1.0 decades off, too high in 10, and passes). The 43 full layers' densities were 27% off, which misses. On metals the outcome was right for 42 of 43 molecules that react on heating, and 18 of 27 that leave whole, which misses. Another 5 of its slowest cases hadn't ended. No rate was checked for a precursor of Mo, Ru or Hf, on a native oxide, or for any precursor on a layer.", "In r²SCAN+rVV10, 39 bound states moved by 0.02 eV on average (1% of the binding), and by 0.2 eV at most. The tops of 34 fastest reactions moved by 0.11 eV (11% of the barrier): four were lower by 0.1 to 0.5 eV, and three were higher, the worst by 0.8 and 1.2 eV. Once a slower reaction's top fell by 0.5 eV, which made it the fastest. Both searches share their potentials and their rules for sites, so they can miss the same path.", "Outside the rates, energies are electronic ones, extrapolated to no smearing, with no zero-point, thermal or entropy terms and no spin–orbit coupling. They hold for this slab and coverage, and the slab's size wasn't varied for this case.", "The face is one ideal slab, without steps, defects or impurities other than any that its description names, and it carries one such molecule in each cell.", "These are calculated steps on ideal slabs, and no forecast of whether or where a film grows, even where the methods agree. A rule that we built on such steps called 22 of 50 published cases of selective deposition rightly (44%), where always saying “no selectivity” gets 25.", "The Si₃N₄ slab isn't in its lowest form. The values here count from the slab as it was prepared, unless they say otherwise."], "doubts": ["This is one patch of 1.2 nm² of one glass, whose sites differ from each other and from other patches'. Its top has tetrahedra that share an edge, which may be unusually reactive."], "binding": {"value": {"quantity": "adsorption energy, which is negative where it binds. With its sign turned it's the barrier to desorption, if none lies in the way of adsorption", "eV": {"r²SCAN+rVV10": -0.6, "HSE06-D3(BJ)": -0.8, "optB88-vdW": -0.7, "rev-vdW-DF2": -0.53, "ωB97M-V": -0.7}, "agreement": "The slab's 5 methods with dispersion agree on the sign, and span 0.27 eV, or 45% of r²SCAN+rVV10's value."}, "relaxed_poses_above_the_lowest_in_r²SCAN+rVV10_eV": "0.00, 0.02, 0.02, 0.02, 0.04, 0.04. These are the relaxations' own energies, before any search for a lower magnetic state.", "held_by": "no bond or hydrogen bond, going by distances", "shortest_distances_Å": {"its H to the face's H": 2.09}, "states": {"the surface alone": {"bonded_neighbours_Å": {"H86": "N54 1.01", "H90": "N72 1.01"}, "loewdin_charges_e": {"H86": 0.33, "H90": 0.31, "mean of all atoms": 0.06}, "gap_eV": {"r²SCAN+rVV10": 3.77, "HSE06-D3(BJ)": 4.4}, "band_edges_from_the_vacuum_eV": {"r²SCAN+rVV10": {"highest_filled": -4.53, "lowest_empty": -0.76}, "HSE06-D3(BJ)": {"highest_filled": -5.15, "lowest_empty": -0.75}}, "dipole_e_Å": 0.48}, "the free molecule": {"bonded_neighbours_Å": {"Si106": "H107 1.49, H108 1.49, Si109 2.34, Si113 2.34", "H107": "Si106 1.49", "H116": "Si113 1.48"}, "loewdin_charges_e": {"Si106": 0.24, "H107": -0.06, "H116": -0.07, "mean of all atoms": 0.05}, "homo_lumo_gap_eV": {"r²SCAN+rVV10": 6.35, "HSE06-D3(BJ)": 6.89}}, "the bound molecule": {"bonded_neighbours_Å": {"H86": "N54 1.01", "H90": "N72 1.01", "Si106": "H107 1.48, H108 1.49, Si113 2.33, Si109 2.34", "H107": "Si106 1.48", "H116": "Si113 1.49"}, "loewdin_charges_e": {"H86": 0.32, "H90": 0.3, "Si106": 0.24, "H107": -0.06, "H116": -0.09, "mean of all atoms": 0.05}, "gap_eV": {"r²SCAN+rVV10": 3.9, "HSE06-D3(BJ)": 4.69}, "dipole_e_Å": 0.18}}, "vibrations": {"method": "r²SCAN+rVV10, harmonic, with imaginary wavenumbers written as negative", "moving_atoms": "H8Si3", "zero_point_energy_less_the_reactants_eV": 0.04, "wavenumbers_per_cm": [2262, 2212, 2208, 2203, 2201, 2195, 2177, 2160, 960, 952, 944, 940, 914, 880, 861, 712, 691, 579, 569, 477, 470, 435, 400, 380, 198, 180, 117, 100, 76, 67, 53, 46, 39]}, "positions_Å": "N54 4.64 3.77 11.60; N72 0.84 8.81 13.87; H86 5.04 4.04 12.49; H90 0.92 8.17 14.64; Si106 4.58 5.47 15.53; H107 4.58 5.34 14.06; H108 5.99 5.47 16.02; Si109 3.54 3.67 16.59; H110 2.10 3.92 16.87; H111 3.63 2.42 15.79; H112 4.20 3.40 17.90; Si113 3.54 7.45 16.22; H114 3.88 8.61 15.36; H115 3.95 7.76 17.62; H116 2.07 7.26 16.22"}, "reactions": [{"sort": "exchange of its SiH₃ with the face's N–H", "equation": "N–H* + Si₃H₈ → N–SiH₂(SiH₃)* + SiH₄", "reacting_bonds": {"where_the_path's_search_began": "at an NH bonded to two Si, with that group's own hydrogen", "bonds_to_form": ["H90–Si109", "Si106–N72"], "bonds_to_break": ["N72–H90", "Si106–Si109"]}, "outcome": "Two saddles were found on the path. DFT relaxed another start at this site to a minimum with the by-product still adsorbed, and that gives the products on the surface. No way to it was joined.", "doubts": ["Some of these results are doubtful; see the notes after them."], "values": [{"quantity": "barrier, from the bound molecule to the highest saddle", "eV": {"r²SCAN+rVV10": 1.28, "HSE06-D3(BJ)": 1.18, "optB88-vdW": 1.22, "rev-vdW-DF2": 1.18, "ωB97M-V": 1.27}, "agreement": "The slab's 5 methods with dispersion span 0.10 eV, or 8% of r²SCAN+rVV10's value."}, {"quantity": "energy of the highest saddle, from the reactants apart", "eV": {"r²SCAN+rVV10": 0.68, "HSE06-D3(BJ)": 0.38, "optB88-vdW": 0.51, "rev-vdW-DF2": 0.65, "ωB97M-V": 0.56}, "agreement": "The slab's 5 methods with dispersion agree on the sign, and span 0.30 eV, or 44% of r²SCAN+rVV10's value."}, {"quantity": "reaction energy with all the products on the surface, from the reactants apart", "eV": {"r²SCAN+rVV10": -1.18, "HSE06-D3(BJ)": -1.4, "optB88-vdW": -1.38, "rev-vdW-DF2": -1.14, "ωB97M-V": -1.41}, "agreement": "The slab's 5 methods with dispersion agree on the sign, and span 0.27 eV, or 23% of r²SCAN+rVV10's value."}, {"quantity": "reaction energy with the by-product in the gas, from the reactants apart", "eV": {"r²SCAN+rVV10": -0.73, "HSE06-D3(BJ)": -0.8, "optB88-vdW": -0.85, "rev-vdW-DF2": -0.72, "ωB97M-V": -0.88}, "agreement": "The slab's 5 methods with dispersion agree on the sign, and span 0.16 eV, or 22% of r²SCAN+rVV10's value."}, {"quantity": "desorption energy of the by-product, which includes the surface's relaxation afterwards, with no barrier searched for", "eV": {"r²SCAN+rVV10": 0.46, "HSE06-D3(BJ)": 0.59, "optB88-vdW": 0.53, "rev-vdW-DF2": 0.42, "ωB97M-V": 0.54}, "agreement": "The slab's 5 methods with dispersion agree on the sign, and span 0.17 eV, or 37% of r²SCAN+rVV10's value."}], "notes": ["Where two minima follow each other on the path, the saddle between them wasn't located. They can differ in conformation or in bonding."], "states": [{"state": "the path's start", "is": "a minimum", "energy_eV": -0.39, "lengths_Å": {"H90–Si109": 3.87, "Si106–N72": 3.31, "N72–H90": 1.01, "Si106–Si109": 2.33}, "bonded_neighbours_Å": {"N72": "H90 1.01, Si69 1.74, Si59 1.76", "H90": "N72 1.01", "Si106": "H108 1.48, H107 1.49, Si109 2.33, Si113 2.34", "Si109": "H111 1.48, H110 1.49, H112 1.49, Si106 2.33"}, "loewdin_charges_e": {"N72": -0.94, "H90": 0.31, "Si106": 0.23, "Si109": 0.39, "mean of all atoms": 0.06}, "gap_eV": {"r²SCAN+rVV10": 3.65, "HSE06-D3(BJ)": 4.33}, "dipole_e_Å": 0.36}, {"state": "saddle 1", "is": "a saddle", "energy_eV": 0.64, "lengths_Å": {"H90–Si109": 2.78, "Si106–N72": 1.84, "N72–H90": 1.03, "Si106–Si109": 3.12}, "angles_deg": {"N72–H90–Si109": 109, "Si106–Si109–H90": 45, "H90–N72–Si106": 102, "Si109–Si106–N72": 78}, "imaginary_wavenumber_per_cm": 55, "bonded_neighbours_Å": {"N72": "H90 1.03, Si106 1.84, Si69 1.84, Si59 1.86", "H90": "N72 1.03", "Si106": "H107 1.48, H108 1.52, N72 1.84, Si113 2.32", "Si109": "H110 1.51, H112 1.51, H111 1.53"}, "loewdin_charges_e": {"N72": -0.84, "H90": 0.34, "Si106": 0.57, "Si109": -0.1, "mean of all atoms": 0.05}, "gap_eV": {"r²SCAN+rVV10": 2.71, "HSE06-D3(BJ)": 3.27}, "dipole_e_Å": -0.49}, {"state": "intermediate 1", "is": "a minimum", "energy_eV": -0.23, "lengths_Å": {"H90–Si109": 3.04, "Si106–N72": 1.72, "N72–H90": 1.02, "Si106–Si109": 3.86}, "other_bonds_since_the_reactants": "Si69–Si109 formed, and Si69–N72 parted"}, {"state": "intermediate 2", "is": "a minimum", "energy_eV": 0.0, "lengths_Å": {"H90–Si109": 2.97, "Si106–N72": 1.77, "N72–H90": 1.03, "Si106–Si109": 3.81}, "other_bonds_since_the_reactants": "Si69–Si109 formed"}, {"state": "saddle 2", "is": "a saddle", "energy_eV": 0.68, "lengths_Å": {"H90–Si109": 2.4, "Si106–N72": 1.79, "N72–H90": 1.08, "Si106–Si109": 3.95}, "angles_deg": {"N72–H90–Si109": 146, "Si106–Si109–H90": 31, "H90–N72–Si106": 100, "Si109–Si106–N72": 58}, "imaginary_wavenumber_per_cm": 103, "bonded_neighbours_Å": {"N72": "H90 1.08, Si106 1.79, Si69 1.84, Si59 1.86", "H90": "N72 1.08", "Si106": "H108 1.48, H107 1.49, N72 1.79, Si113 2.34", "Si109": "H110 1.51, H112 1.52, H111 1.53"}, "loewdin_charges_e": {"N72": -0.86, "H90": 0.28, "Si106": 0.66, "Si109": -0.18, "mean of all atoms": 0.05}, "gap_eV": {"r²SCAN+rVV10": 2.8, "HSE06-D3(BJ)": 3.37}, "dipole_e_Å": -0.29}, {"state": "the path's end", "is": "a minimum", "energy_eV": -1.04, "lengths_Å": {"H90–Si109": 1.48, "Si106–N72": 1.7, "N72–H90": 3.14, "Si106–Si109": 4.24}, "bonded_neighbours_Å": {"N72": "Si106 1.70, Si69 1.75, Si59 1.77", "H90": "Si109 1.48", "Si106": "H108 1.50, H107 1.50, N72 1.70, Si113 2.35", "Si109": "H90 1.48, H110 1.48, H112 1.48, H111 1.49"}, "loewdin_charges_e": {"N72": -1.02, "H90": -0.09, "Si106": 0.7, "Si109": 0.52, "mean of all atoms": 0.06}, "gap_eV": {"r²SCAN+rVV10": 3.87, "HSE06-D3(BJ)": 4.62}, "dipole_e_Å": 0.17}, {"state": "the surface after the step", "is": "a minimum", "lengths_Å": {"Si106–N72": 1.7}, "bonded_neighbours_Å": {"N72": "Si106 1.70, Si69 1.75, Si59 1.76", "Si106": "H108 1.50, H107 1.50, N72 1.70, Si113 2.35"}, "loewdin_charges_e": {"N72": -1.02, "Si106": 0.71, "mean of all atoms": 0.06}, "gap_eV": {"r²SCAN+rVV10": 3.84, "HSE06-D3(BJ)": 4.58}, "band_edges_from_the_vacuum_eV": {"r²SCAN+rVV10": {"highest_filled": -5.0, "lowest_empty": -1.15}, "HSE06-D3(BJ)": {"highest_filled": -5.61, "lowest_empty": -1.04}}, "dipole_e_Å": 0.18}, {"state": "the leaving gas", "is": "a molecule of SiH₄", "lengths_Å": {"H90–Si109": 1.48}, "bonded_neighbours_Å": {"H90": "Si109 1.48", "Si109": "H112 1.48, H110 1.48, H90 1.48, H111 1.48"}, "loewdin_charges_e": {"H90": -0.08, "Si109": 0.56, "mean of all atoms": 0.05}, "homo_lumo_gap_eV": {"r²SCAN+rVV10": 8.81, "HSE06-D3(BJ)": 9.02}}, {"state": "the products together on the surface", "bonded_neighbours_Å": {"N72": "Si106 1.70, Si69 1.75, Si59 1.76", "H90": "Si109 1.48", "Si106": "H108 1.50, H107 1.50, N72 1.70, Si113 2.35", "Si109": "H112 1.48, H90 1.48, H110 1.48, H111 1.50"}, "loewdin_charges_e": {"N72": -1.02, "H90": -0.09, "Si106": 0.7, "Si109": 0.54, "mean of all atoms": 0.06}, "gap_eV": {"r²SCAN+rVV10": 3.9, "HSE06-D3(BJ)": 4.7}, "dipole_e_Å": 0.12}], "vibrations_at_its_top": {"method": "r²SCAN+rVV10, harmonic, with imaginary wavenumbers written as negative", "moving_atoms": "H13N2Si3", "zero_point_energy_less_the_reactants_eV": -0.06, "wavenumbers_per_cm": [3699, 3580, 3453, 3260, 2448, 2245, 2230, 2216, 2178, 2152, 2058, 2031, 1959, 1551, 1493, 1273, 972, 966, 951, 943, 941, 925, 866, 860, 840, 776, 768, 755, 731, 697, 611, 572, 529, 502, 447, 424, 412, 381, 357, 323, 292, 257, 234, 219, 215, 150, 132, 117, 108, 90, 75, 54, 44, -71]}, "positions_Å": {"saddle 2": "Si59 -0.10 8.54 12.35; Si69 2.20 9.39 12.77; N72 0.94 8.65 13.90; H90 1.48 7.81 14.31; Si106 0.23 9.33 15.40; H107 -0.70 8.26 15.87; H108 -0.61 10.47 14.97; Si109 3.47 7.08 15.43; H110 3.61 6.14 16.61; H111 4.32 6.31 14.41; H112 4.50 8.13 15.81; Si113 1.81 9.86 17.03; H114 1.19 10.95 17.84; H115 3.06 10.39 16.45; H116 2.08 8.71 17.93", "the surface after the step": "Si59 -0.09 8.58 12.38; Si69 2.14 9.36 12.82; N72 0.86 8.76 13.85; Si106 0.37 8.73 15.48; H107 -0.08 7.35 15.87; H108 -0.83 9.59 15.71; Si113 2.08 9.38 16.96; H114 1.61 10.44 17.89; H115 3.26 9.90 16.23; H116 2.53 8.23 17.79"}, "notes_on_the_results": {"doubts": ["By intermediate 1, Si69–N72 parted too.", "At saddle 2 none of the step's own bonds is clearly forming or breaking: each is either well beyond a bond's length or little changed by the unstable mode, in which H105 moves most. So it's either a very loose saddle or that of another motion on the way, such as a group's turning. Values that rest on it are this path's, and a better path may lie lower."]}}, {"sort": "exchange of its H with the face's N–H", "equation": "N–H* + Si₃H₈ → N–SiH(SiH₃)₂* + H₂", "reacting_bonds": {"where_the_path's_search_began": "at an NH₂ bonded to one Si, whose proton is passed on by an NH₂ bonded to one Si", "bonds_to_form": ["H104–H108", "Si106–N97", "H99–N103"], "bonds_to_break": ["N103–H104", "Si106–H108", "N97–H99"]}, "outcome": "Two saddles were found on the path.", "doubts": ["Some of these results are doubtful; see the notes after them."], "values": [{"quantity": "barrier, from the bound molecule to the highest saddle", "eV": {"r²SCAN+rVV10": 1.45, "HSE06-D3(BJ)": 1.42, "optB88-vdW": 1.5, "rev-vdW-DF2": 1.39, "ωB97M-V": 1.68}, "agreement": "The slab's 5 methods with dispersion span 0.29 eV, or 20% of r²SCAN+rVV10's value."}, {"quantity": "energy of the highest saddle, from the reactants apart", "eV": {"r²SCAN+rVV10": 0.85, "HSE06-D3(BJ)": 0.62, "optB88-vdW": 0.8, "rev-vdW-DF2": 0.86, "ωB97M-V": 0.97}, "agreement": "The slab's 5 methods with dispersion agree on the sign, and span 0.35 eV, or 41% of r²SCAN+rVV10's value."}, {"quantity": "reaction energy with all the products on the surface, from the reactants apart", "eV": {"r²SCAN+rVV10": -0.7, "HSE06-D3(BJ)": -0.94, "optB88-vdW": -0.9, "rev-vdW-DF2": -0.69, "ωB97M-V": -0.84}, "agreement": "The slab's 5 methods with dispersion agree on the sign, and span 0.25 eV, or 36% of r²SCAN+rVV10's value."}, {"quantity": "reaction energy with the by-product in the gas, from the reactants apart", "eV": {"r²SCAN+rVV10": -0.62, "HSE06-D3(BJ)": -0.83, "optB88-vdW": -0.78, "rev-vdW-DF2": -0.61, "ωB97M-V": -0.73}, "agreement": "The slab's 5 methods with dispersion agree on the sign, and span 0.22 eV, or 35% of r²SCAN+rVV10's value."}, {"quantity": "desorption energy of the by-product, which includes the surface's relaxation afterwards, with no barrier searched for", "eV": {"r²SCAN+rVV10": 0.08, "HSE06-D3(BJ)": 0.11, "optB88-vdW": 0.12, "rev-vdW-DF2": 0.09, "ωB97M-V": 0.11}, "agreement": "The slab's 5 methods with dispersion agree on the sign, and span 0.04 eV, about a value near zero."}], "notes": ["Where two minima follow each other on the path, the saddle between them wasn't located. They can differ in conformation or in bonding."], "states": [{"state": "saddle 1", "is": "a saddle", "energy_eV": 0.85, "lengths_Å": {"H104–H108": 2.59, "Si106–N97": 1.86, "H99–N103": 1.27, "N103–H104": 1.02, "Si106–H108": 1.59, "N97–H99": 1.39}, "angles_deg": {"N103–H104–H108": 104, "Si106–H108–H104": 102, "H108–Si106–N97": 86, "H99–N97–Si106": 99, "H104–N103–H99": 105, "N97–H99–N103": 167}, "imaginary_wavenumber_per_cm": 1045, "bonded_neighbours_Å": {"N97": "H98 1.02, Si63 1.77, Si106 1.86", "H99": "N103 1.27", "N103": "H105 1.01, H104 1.02, H99 1.27, Si71 1.80", "H104": "N103 1.02", "Si106": "H107 1.58, H108 1.59, N97 1.86, Si113 2.33, Si109 2.34", "H108": "Si106 1.59"}, "loewdin_charges_e": {"N97": -0.85, "H99": 0.29, "N103": -0.73, "H104": 0.36, "Si106": 0.43, "H108": -0.26, "mean of all atoms": 0.05}, "gap_eV": {"r²SCAN+rVV10": 3.38, "HSE06-D3(BJ)": 4.0}, "dipole_e_Å": -0.31}, {"state": "the path's end", "is": "a minimum", "energy_eV": -0.7, "lengths_Å": {"H104–H108": 0.74, "Si106–N97": 1.73, "H99–N103": 1.01, "N103–H104": 4.25, "Si106–H108": 6.24, "N97–H99": 3.55}, "bonded_neighbours_Å": {"N97": "H98 1.02, Si106 1.73, Si63 1.74", "H99": "N103 1.01", "N103": "H99 1.01, H105 1.01, Si71 1.72", "H104": "H108 0.74", "Si106": "H107 1.50, N97 1.73, Si109 2.34, Si113 2.35", "H108": "H104 0.74"}, "loewdin_charges_e": {"N97": -0.93, "H99": 0.31, "N103": -0.87, "H104": 0.03, "Si106": 0.58, "H108": 0.03, "mean of all atoms": 0.05}, "gap_eV": {"r²SCAN+rVV10": 3.71, "HSE06-D3(BJ)": 4.53}, "dipole_e_Å": 0.16}, {"state": "the surface after the step", "is": "a minimum", "lengths_Å": {"Si106–N97": 1.73, "H99–N103": 1.01, "N97–H99": 3.52}, "bonded_neighbours_Å": {"N97": "H98 1.02, Si106 1.73, Si63 1.74", "H99": "N103 1.01", "N103": "H99 1.01, H105 1.01, Si71 1.72", "Si106": "H107 1.50, N97 1.73, Si113 2.34, Si109 2.35"}, "loewdin_charges_e": {"N97": -0.93, "H99": 0.31, "N103": -0.87, "Si106": 0.58, "mean of all atoms": 0.06}, "gap_eV": {"r²SCAN+rVV10": 3.7, "HSE06-D3(BJ)": 4.51}, "band_edges_from_the_vacuum_eV": {"r²SCAN+rVV10": {"highest_filled": -5.04, "lowest_empty": -1.33}, "HSE06-D3(BJ)": {"highest_filled": -5.66, "lowest_empty": -1.14}}, "dipole_e_Å": 0.15}], "notes_on_the_results": {"doubts": ["The path's start lies 0.43 eV above the reactants apart. No path up to it was converged, so a higher saddle may lie there.", "Another proposed path, which might be lower, came to nothing in DFT. The path has a hump, at which no saddle was found."]}}], "rates": {"about": "Rates are by transition-state theory, from each named method's energies on r²SCAN+rVV10's structures, with a value for each temperature. The spread is the range of the methods' logarithms. rev-vdW-DF2 and optB88-vdW are close kin, so their agreement shows little. Gases are ideal, with their translation, rigid rotation, symmetry number and spin. Calculated vibrations are r²SCAN+rVV10's harmonic ones, of the whole molecule and of the surface's light atoms that it engages. A small imaginary one counts as real, and any under 50 cm⁻¹ is raised to that. Estimated vibrations come from a rule of ours, which turns a gas's rigid motions into soft vibrations and is fitted to calculated ones, so their prefactors are only typical ones. On 919 calculated states, most of them outside that fit, it misses the free energy's thermal part by 12% on average (about 13-fold in a rate at 280 °C), and by far more with bulky ligands, so it's shifted to match a like calculated state where there is one. Every site is taken to cover 0.2 nm², to match the calculated one, to ignore its neighbours and to trap each molecule that strikes it while it's empty. Desorption follows from that by detailed balance. “At once” marks a constant over kT/h, about 10¹³ s⁻¹, where this theory fails and no spread is given. A reaction's rate is how fast an unreacted site is converted for good, if that were its only reaction. A product can fall back until its by-product leaves, or until a further step uses it up, which is assumed to take a second. Only the time that a site spends unreacted is counted, so a rate can exceed that step's. The rate includes the wait for a molecule, so it can't exceed the collisions, and methods that all reach that limit may still differ on the barrier. Tunnelling, other conformers and a weakly bound molecule's free gliding are left out, so the spread isn't the whole error. These are single steps on an ideal face, and not rates of growth.", "celsius": [150, 250, 350, 450], "gas_pressure_Pa": 10, "log10_collisions_with_a_site_per_second": [4.4, 4.4, 4.3, 4.3], "the_whole_molecule": {"vibrations": "calculated", "entropy_of_adsorption_J_per_mol_K_at_250_C_and_1_bar": -170, "desorption": {"log10_prefactor_per_second_at_250_C": 17.1, "arrhenius_activation_energy_eV_at_250_C": {"r²SCAN+rVV10": 0.49, "optB88-vdW": 0.59, "HSE06-D3(BJ)": 0.68, "ωB97M-V": 0.59}, "log10_rate_constant_per_second": {"r²SCAN+rVV10": [11.2, 12.4, 13.1, "at once"], "rev-vdW-DF2": [12.1, "at once", "at once", "at once"], "optB88-vdW": [10.0, 11.4, 12.3, 12.9], "HSE06-D3(BJ)": [8.9, 10.5, 11.5, 12.2], "ωB97M-V": [10.0, 11.4, 12.3, 12.9], "spread": [3.2, null, null, null]}}, "log10_share_of_sites_taken_if_it_did_not_react": {"r²SCAN+rVV10": [-6.8, -8.0, -8.8, -9.3], "rev-vdW-DF2": [-7.6, -8.7, -9.3, -9.8], "optB88-vdW": [-5.6, -7.0, -7.9, -8.6], "HSE06-D3(BJ)": [-4.5, -6.1, -7.2, -7.9], "ωB97M-V": [-5.6, -7.0, -8.0, -8.6], "spread": [3.1, 2.6, 2.1, 1.9]}}, "reactions": [{"equation": "N–H* + Si₃H₈ → N–SiH₂(SiH₃)* + SiH₄", "vibrations": "calculated", "over_its_transition_state_from_the_bound_molecule": {"log10_prefactor_per_second_at_250_C": 12.6, "arrhenius_activation_energy_eV_at_250_C": {"r²SCAN+rVV10": 1.2, "rev-vdW-DF2": 1.09, "optB88-vdW": 1.13, "HSE06-D3(BJ)": 1.09, "ωB97M-V": 1.18}, "log10_rate_constant_per_second": {"r²SCAN+rVV10": [-1.7, 1.0, 2.9, 4.2], "rev-vdW-DF2": [-0.5, 2.0, 3.7, 5.0], "optB88-vdW": [-0.9, 1.7, 3.4, 4.7], "HSE06-D3(BJ)": [-0.4, 2.1, 3.8, 5.0], "ωB97M-V": [-1.5, 1.2, 3.0, 4.4], "spread": [1.3, 1.1, 0.9, 0.8]}}, "log10_reverse_rate_constant_per_second": {"r²SCAN+rVV10": [-9.2, -5.0, -2.2, -0.1], "rev-vdW-DF2": [-8.3, -4.3, -1.6, 0.4], "optB88-vdW": [-9.5, -5.3, -2.4, -0.3], "HSE06-D3(BJ)": [-8.1, -4.1, -1.4, 0.5], "ωB97M-V": [-10.5, -6.1, -3.1, -0.9], "spread": [2.4, 2.0, 1.7, 1.4]}, "desorption_of_its_by_product": {"log10_prefactor_per_second_at_250_C": 15.6, "arrhenius_activation_energy_eV_at_250_C": {"r²SCAN+rVV10": 0.34, "rev-vdW-DF2": 0.31, "optB88-vdW": 0.42, "HSE06-D3(BJ)": 0.48, "ωB97M-V": 0.42}, "log10_rate_constant_per_second": {"r²SCAN+rVV10": [11.5, 12.3, 12.8, "at once"], "rev-vdW-DF2": [11.9, 12.7, 13.1, "at once"], "optB88-vdW": [10.6, 11.6, 12.2, 12.6], "HSE06-D3(BJ)": [9.9, 11.0, 11.7, 12.2], "ωB97M-V": [10.6, 11.5, 12.2, 12.6], "spread": [2.0, 1.7, 1.4, null]}}, "log10_chance_that_a_colliding_molecule_reacts_before_it_leaves": {"r²SCAN+rVV10": [-12.9, -11.3, -10.2, -9.4], "rev-vdW-DF2": [-12.5, -11.0, -9.9, -9.1], "optB88-vdW": [-10.9, -9.7, -8.8, -8.2], "HSE06-D3(BJ)": [-9.3, -8.4, -7.7, -7.2], "ωB97M-V": [-11.5, -10.2, -9.2, -8.6], "spread": [3.6, 2.9, 2.5, 2.2]}, "log10_rate_per_site_per_second_if_it_were_the_only_reaction": {"r²SCAN+rVV10": [-8.5, -7.0, -5.9, -5.1], "rev-vdW-DF2": [-8.1, -6.6, -5.6, -4.8], "optB88-vdW": [-6.5, -5.3, -4.5, -3.9], "HSE06-D3(BJ)": [-4.8, -4.0, -3.4, -2.9], "ωB97M-V": [-7.1, -5.8, -4.9, -4.2], "spread": [3.7, 3.0, 2.5, 2.2]}}, {"equation": "N–H* + Si₃H₈ → N–SiH(SiH₃)₂* + H₂", "vibrations": "calculated and estimated", "over_its_transition_state_from_the_bound_molecule": {"log10_prefactor_per_second_at_250_C": 11.1, "log10_rate_constant_per_second": {"r²SCAN+rVV10": [-4.6, -1.6, 0.4, 1.9], "rev-vdW-DF2": [-3.9, -1.0, 0.9, 2.3], "optB88-vdW": [-5.2, -2.1, 0.0, 1.5], "HSE06-D3(BJ)": [-4.2, -1.3, 0.7, 2.1], "ωB97M-V": [-7.3, -3.8, -1.4, 0.3], "spread": [3.4, 2.8, 2.3, 2.0]}}, "log10_rate_per_site_per_second_if_it_were_the_only_reaction": {"r²SCAN+rVV10": [-11.4, -9.6, -8.3, -7.4], "rev-vdW-DF2": [-11.5, -9.7, -8.4, -7.5], "optB88-vdW": [-10.8, -9.1, -7.9, -7.1], "HSE06-D3(BJ)": [-8.7, -7.4, -6.5, -5.8], "ωB97M-V": [-12.9, -10.8, -9.4, -8.3], "spread": [4.2, 3.4, 2.9, 2.5]}}]}, "run_times": ["placing of the adsorbate's starts, by geometry alone: 4 s on 4 vCPUs (AMD EPYC).", "relaxations with a learned potential, and not DFT, 2 runs (116 atoms): 2 to 20 s each on one shared H100.", "anneals by molecular dynamics, and relaxations with a learned potential, and not DFT, 3 runs (111 to 116 atoms): 14 to 42 s each on one shared H100.", "search for poses with the learned potential PET-MAD-S 1.6.0 and D3 (116 atoms): 1,233 s on 16 vCPUs (Intel Xeon).", "r²SCAN+rVV10 relaxation, with the learned potential PET-MAD choosing the steps, 14 runs (105 to 116 atoms): 30 to 244 s each on 16 vCPUs (AMD EPYC, Intel Xeon).", "r²SCAN+rVV10 single point, with a search for lower electronic states, 21 runs (105 to 116 atoms): 34 to 157 s each on 16 vCPUs (AMD EPYC, Intel Xeon).", "r²SCAN+rVV10 relaxation of a molecule in the DFT code, with the learned potential PET-MAD choosing the steps, 3 runs (2 to 11 atoms): 29 to 80 s each on 8 vCPUs (AMD EPYC, Intel Xeon).", "r²SCAN+rVV10 single point of a molecule in the DFT code, with a search for lower electronic states, 3 runs (2 to 11 atoms): 31 to 100 s each on 8 vCPUs (AMD EPYC, Intel Xeon).", "search for the step's paths with the learned potential PET-MAD and D3(BJ), 2 runs (116 atoms): 11,075 to 18,790 s each on 16 vCPUs (AMD EPYC).", "first guesses at the step's saddles with the learned potential PET-MAD and D3(BJ), 2 runs (116 atoms): 306 to 619 s each on 16 vCPUs (AMD EPYC, Intel Xeon).", "searches for saddles and their ends with a learned potential, and not DFT, 6 runs (116 atoms): 39 to 349 s each on one shared H100.", "turning groups about their bonds, with no energies, 2 runs: 2 to 3 s each on 4 vCPUs (AMD EPYC, Intel Xeon).", "checks of the proposed structures with the learned potential PET-MAD and D3(BJ), 2 runs (116 atoms): 264 to 325 s each on 8 vCPUs (AMD EPYC).", "r²SCAN+rVV10 search for saddles and their ends in the DFT code, with the learned potential PET-MAD choosing the steps, 2 runs (116 atoms): 1,690 to 3,517 s each on 32 vCPUs (AMD EPYC, Intel Xeon).", "rev-vdW-DF2 single point of a molecule in the DFT code, with a search for lower electronic states, 3 runs (2 to 11 atoms): 29 to 63 s each on 8 vCPUs (Intel Xeon).", "optB88-vdW single point of a molecule in the DFT code, with a search for lower electronic states, 3 runs (2 to 11 atoms): 29 to 63 s each on 8 vCPUs (Intel Xeon).", "HSE06-D3(BJ) single point of a molecule in the DFT code, with a search for lower electronic states, 3 runs (2 to 11 atoms): 33 to 66 s each on 8 vCPUs (Intel Xeon).", "ωB97M-V single point of a molecule in the DFT code, with a search for lower electronic states, 3 runs (2 to 11 atoms): 82 to 262 s each on 8 vCPUs (Intel Xeon).", "rev-vdW-DF2 single point, with a search for lower electronic states, 3 runs (105 to 116 atoms): 24 to 126 s each on 16 vCPUs (AMD EPYC, Intel Xeon).", "optB88-vdW single point, with a search for lower electronic states, 3 runs (105 to 116 atoms): 27 to 60 s each on 16 vCPUs (AMD EPYC, Intel Xeon).", "HSE06-D3(BJ) single point, with a search for lower electronic states (105 atoms): 12 s on one H200.", "ωB97M-V single point, with a search for lower electronic states (105 atoms): 26 s on one H200.", "rev-vdW-DF2 single points on 5 structures in the DFT code, with a search for lower electronic states, 2 runs (116 atoms): 511 to 516 s each on 16 vCPUs (Intel Xeon).", "optB88-vdW single points on 5 structures in the DFT code, with a search for lower electronic states, 2 runs (116 atoms): 374 to 404 s each on 16 vCPUs (Intel Xeon).", "HSE06-D3(BJ) single points on 5 structures in the DFT code, with a search for lower electronic states, 2 runs (116 atoms): 661 to 1,567 s each on 16 vCPUs (AMD EPYC, Intel Xeon).", "ωB97M-V single points on 5 structures in the DFT code, with a search for lower electronic states, 2 runs (116 atoms): 2,897 to 6,201 s each on 16 vCPUs (AMD EPYC, Intel Xeon).", "r²SCAN+rVV10 force constants by finite differences in the DFT code, 11 runs (105 to 116 atoms): 79 to 1,228 s each on 16 vCPUs (AMD EPYC, Intel Xeon).", "r²SCAN+rVV10 force constants by finite differences in the DFT code, 2 runs (5 to 11 atoms): 214 to 387 s each on 8 vCPUs (AMD EPYC, Intel Xeon).", "HSE06-D3(BJ) single point, with a search for lower electronic states, 2 runs (116 atoms): 146 to 147 s each on 16 vCPUs (AMD EPYC).", "ωB97M-V single point, with a search for lower electronic states, 2 runs (116 atoms): 346 to 440 s each on 16 vCPUs (AMD EPYC)."]}